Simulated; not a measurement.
{"formula": "C6H10N8S2", "space_group": "C2/c", "property": "Bader charges", "method": {"name": "r²SCAN+rVV10, with Bader's analysis of the density", "program": "our DFT code", "known_error": "In our tests on over 100 crystals, our DFT code's and VASP's mean charges of an element differed by 0.01 e in the median, and by about 0.3 e at most, in perchlorates, where our DFT code's match a calculation with all the electrons."}, "notes": ["Sites are numbered by element in the order of the structure's list, and are given only where an element's atoms differ by 0.05 e or more.", "A Bader charge is not an oxidation state: in a salt it's usually smaller, and in an alloy it also counts how the atoms share the space.", "Our own script averages the atoms' charges, and gives any maximum of the density on a bond between two like atoms of a non-metal or metalloid to those atoms.", "The remaining notes are on the crystal's structure and ground state.", "In a crystal of molecules, the gap in r²SCAN+rVV10 was typically 35 to 45% narrower than by G₀W₀ in our tests."], "structure": {"cell": {"a": 8.391, "b": 13.646, "c": 9.202, "beta": 91.56}, "sites": [["C", "8f", 0.0112, 0.1392, 0.0168], ["C", "8f", 0.0685, 0.4616, 0.1977], ["C", "8f", 0.2047, 0.1563, 0.6788], ["H", "8f", 0.061, 0.0906, 0.4176], ["H", "8f", 0.0665, 0.4725, 0.6308], ["H", "8f", 0.0686, 0.3969, 0.1284], ["H", "8f", 0.0713, 0.1929, 0.0864], ["H", "8f", 0.0984, 0.0968, 0.9576], ["N", "8f", 0.0921, 0.2899, 0.5961], ["N", "8f", 0.0927, 0.1914, 0.5848], ["N", "8f", 0.1996, 0.3122, 0.6933], ["N", "8f", 0.2276, 0.2686, 0.2521], ["S", "8f", 0.2409, 0.0323, 0.7023]], "relaxed_in": "r²SCAN+rVV10", "starting_structure": "a measured one from the Crystallography Open Database"}, "values": {"mean_charges_e": {"C": 0.35, "H": 0.1, "N": -0.44, "S": 0.21}, "charges_of_unlike_sites_e": {"C1": 0.29, "C2": -0.08, "C3": 0.86, "H1": 0.08, "H2": 0.1, "H3": 0.11, "H4": 0.15, "H5": 0.06, "N1": -0.09, "N2": -0.87, "N3": -0.1, "N4": -0.7}, "mean_basin_volumes_Å3": {"C": 8.5, "H": 5.9, "N": 12.5, "S": 25.0}}, "ground_state": {"method": "r²SCAN+rVV10", "program": "our DFT code", "energy_above_hull_meV_per_atom": 294, "magnetic_order": "none"}, "notes_on_the_results": {"notes": ["The remaining notes are on the crystal's structure and ground state.", "Its volume ends 7% smaller than in the measured structure from which it began. The calculation leaves out thermal and zero-point expansion.", "The crystal's relaxation began in space group P-1 with 52 atoms in the primitive cell, and ended within 0.03 Å of the higher symmetry of space group C2/c."]}, "run_times": {"this_property": ["Our DFT code, r²SCAN+rVV10 single point with Bader charges (52 atoms, 80 k-points): 34 s on 16 vCPUs (AMD EPYC)."]}}